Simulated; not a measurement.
{"property": "adsorption energy", "adsorbate": "AlCl3", "adsorbate_name": "aluminium trichloride", "adsorbate_formula": "AlCl3", "surface": "bare NiAl(110)", "series": ["Adsorption of the methylaluminium chlorides on bare NiAl(110), changing the number of Cl", "Adsorption of compounds of Al on bare NiAl(110), changing the ligands", "Adsorption of the compounds MCl3 on bare NiAl(110), changing the central atom M", "Adsorption of AlCl3 on bare silicides and aluminides, changing the compound"], "definition": "The energy of the slab with one adsorbate, less those of the relaxed clean slab and the free adsorbate, so that a negative one means binding. It has no zero-point, thermal or spin–orbit term.", "method": "Plane-wave PAW DFT, with a dipole correction and Gaussian smearing of 0.2 eV, extrapolated to none. r²SCAN+rVV10 relaxed the slabs at a cutoff of 570 eV with a shifted 2×2 mesh, and their energies are single points with a Γ-centred 3×3 mesh. rev-vdW-DF2 and vdW-DF2 each relaxed the lowest structure and its references again, with no search of its own (so a looser form may be lower in it) and with the slab scaled to its own lattice, at 510 eV (570 for vdW-DF2). The free adsorbate is in a box, at Γ with 0.01 eV of smearing. The DFT code's cutoffs are the middle of a smooth edge, and its single points have its search for lower electronic states. The slab's runs have no spin.", "slab": "The slab was cut from the bulk crystal, with 4 atomic layers. The lowest 2 are held at the bulk's places. Its cell has 32 Ni and 32 Al, and one adsorbate on one side, which is 1.08 per nm².", "search": "The learned potential PET-MAD with D3 and another learned potential proposed poses from 208 starts and 48 further moves. DFT took a few steps in 10 trials, and went on to relax 4. The search was for the whole molecule, and didn't look for its reactions, whose products may lie much lower. Starts were put in contact, so a barrier may lie between the gas and a structure here.", "known_errors": "Against 16 measured energies of NH₃ and small organic molecules on Cu, Ag, Au and Pt, r²SCAN+rVV10 failed our check. It missed them by 0.22 eV on average (31% of their mean), always binding too strongly, and changes between like cases by 0.22 eV (42%). The other methods' errors in the energies were 11% in rev-vdW-DF2, 34% in vdW-DF2 and 55% in RPBE (4 cases). None of those adsorbates had Al or Cl. Against the RPA on its own structures, on Cu, Ru, Mo and TiN, r²SCAN+rVV10 bound molecules more strongly by 0.42 eV on average (44%, in 38 cases), and atoms and radicals by 0.45 eV (12%, in 17). rev-vdW-DF2 did so by 21% and 13%. In 70 random cases, two searches that were at least as thorough as this one differed by over 0.05 eV in five (by up to 1.2 eV, or about 50%), and in a sixth only one of them found a minimum with the molecule whole. So a lower structure is missed in a few per cent or more. In 25 cases, 1.3 to 2 times the area moved the energy by 0.02 eV on average (1%), and 0.19 at most. On ten metallic faces two more held layers moved CO's and O's energies by 0.06 eV on average (2%), and by 0.13 at most.", "notes": ["The energies count from a single molecule, but its vapour can be largely dimers or larger clusters, from which it would bind less strongly."], "adsorption_energy_eV": {"r²SCAN+rVV10": -1.82, "rev-vdW-DF2": -1.69, "vdW-DF2": -1.01}, "agreement": "The 3 functionals agree on the sign. They span 0.81 eV, or 45% of r²SCAN+rVV10's value.", "the_same_from_half_of_Al2Cl6_eV": {"r²SCAN+rVV10": -1.1, "rev-vdW-DF2": -1.05, "vdW-DF2": -0.52}, "log10_of_the_desorption_rate_per_s": {"about": "Only an estimate, which takes the binding energy for the barrier. Its prefactor of 1e16 per second is assumed, and could be off by two or three powers of ten. Each 0.1 eV of error in the energy is about another, and r²SCAN+rVV10 mostly binds too strongly, so the true rate is probably higher, and may lie outside the range. A reaction may come first.", "150 °C": {"r²SCAN+rVV10": -6, "range_over_the_functionals": [-6, 4]}, "300 °C": {"r²SCAN+rVV10": 0, "range_over_the_functionals": [0, 7]}}, "in_r²SCAN+rVV10": {"geometry": {"about": "A bond here is a distance within 0.4 Å of the sum of two covalent radii, or 0.3 Å with H.", "binding": "Its Al is bonded to 1 Ni of the surface; 2 of its Cl are each bonded to 1 Al of the surface.", "bonds_to_the_surface": {"adsorbate Al (which had bonds to 3 Cl) to surface Ni": {"ang": [2.32], "bond_index_ICOBI": [0.37]}, "adsorbate Cl (which had bonds to 1 Al) to surface Al": {"ang": [2.45, 2.46], "bond_index_ICOBI": [0.39, 0.39]}}, "height_of_its_lowest_Al_over_the_outermost_Al_and_Ni_ang": 2.19, "its_most_changed_bonds_free_and_adsorbed_ang": {"Al–Cl": [[2.066, 2.253], [2.066, 2.252], [2.066, 2.114]]}, "angles_free_and_adsorbed_deg": {"at its bonded Al": [[120.0, 120.0, 120.0], [105.1, 107.0, 107.1]]}, "largest_move_in_the_slab_but_for_H_ang": {"Al": 0.17}, "shortest_distance_to_its_periodic_images_ang": 6.94}, "parts_of_the_energy_eV": {"straining_the_slab": 0.16, "straining_the_adsorbate": 1.48, "joining_the_two_in_those_shapes": -3.46}, "rVV10's_term_within_the_whole_eV": -0.4, "bader_charges_e": {"net_on_the_adsorbate's_atoms": -0.25, "at_its_closest_bonds_before_and_after": {"adsorbate Al (which had bonds to 3 Cl)": [2.44, 2.32], "surface Ni": [-1.81, -2.56], "adsorbate Cl (which had bonds to 1 Al)": [-0.81, -0.87], "surface Al": [1.51, 1.79]}}, "dipole_of_the_free_adsorbate_debye": 0.0, "work_function_clean_and_covered_eV": [4.87, 5.43], "d_band_centre_of_the_clean_site_from_the_fermi_level_eV": {"Ni": -1.65}, "vibrations": {"about": "Harmonic and unscaled. The slab is fixed but for atoms bonded to the adsorbate (unless 6.5 or more times as heavy as their partner), so some modes are partly the slab's. The zero-point change is with all of it fixed. The adsorbed list has only modes with over 12% of their kinetic energy on the adsorbate, so it may lack the Al–Cl stretching against the surface, in which mostly the slab's lighter atom moves. Modes against the surface are rough, and those under 100 cm⁻¹ aren't listed.", "free_per_cm": [626, 624, 385, 200, 146, 145], "adsorbed_per_cm": [517, 395, 374, 287, 229, 208, 199, 179, 176, 138, 121, 119, 114], "change_of_zero_point_energy_on_adsorption_eV": 0.01}, "other_relaxed_structures": [{"binding": "Its Al is bonded to 1 Ni of the surface; 2 of its Cl are each bonded to 1 Al of the surface.", "closest_bonds": ["adsorbate Al (which had bonds to 3 Cl) to surface Ni, 2.32 Å", "adsorbate Cl (which had bonds to 1 Al) to surface Al, 2.45 Å"], "energy_from_the_same_zero_eV": -1.77}, {"binding": "Its Al is bonded to 1 Ni of the surface; 1 of its Cl is bonded to 1 Al of the surface; 1 of its Cl is bonded to 1 Ni of the surface.", "closest_bonds": ["adsorbate Al (which had bonds to 3 Cl) to surface Ni, 2.37 Å", "adsorbate Cl (which had bonds to 1 Al) to surface Al, 2.44 Å"], "energy_from_the_same_zero_eV": -1.58}], "structure": {"about": "In Å, from the slab's nearest atom, with z along the outward normal.", "cell_ang": [[11.43, 0.0, 0.0], [-5.715, 8.082, 0.0], [0.0, 0.0, 27.0]], "adsorbate": ["Al -0.22 0.00 2.31", "Cl -1.49 1.79 2.82", "Cl -1.49 -1.79 2.82", "Cl 1.42 0.01 3.66"], "nearest_atoms_of_the_slab": ["Ni 0.00 0.00 0.00", "Al -1.44 2.03 0.38", "Al -1.44 -2.02 0.38", "Al 1.43 -2.02 0.19", "Al 1.43 2.02 0.18", "Ni -2.90 0.00 -0.02", "Ni 2.87 0.00 0.00", "Al -4.32 2.03 0.20", "Ni -2.88 4.04 0.00", "Al -4.32 -2.02 0.20", "Ni -2.88 -4.04 0.00"]}}, "as_the_other_functionals_relaxed_it": {"rev-vdW-DF2": {"lattice_longer_by_percent": 0.8, "bond_from_its_Al_to_Ni_ang": 2.34}, "vdW-DF2": {"lattice_longer_by_percent": 2.8, "bond_from_its_Al_to_Ni_ang": 2.4}}, "orbital_levels_from_the_vacuum_eV": {"about": "An empty level within 1.2 eV of the vacuum is left out.", "r²SCAN+rVV10": {"free_adsorbate": {"highest_filled": -8.32, "lowest_empty": -1.8}}}, "runs_below": "They are those on the slab with its adsorbate, and any that ran out of memory. The references' had like inputs, and are left out with their warnings. The first steps were stopped after six on purpose, which the DFT code can call a failure.", "run_times": ["relaxations with a learned potential, and not DFT (68 atoms): 19 s on one shared H100.", "search for poses with the learned potential PET-MAD-S 1.6.0 and D3 (68 atoms): 954 s on 16 vCPUs (AMD EPYC).", "r²SCAN+rVV10 first steps from several poses in the DFT code, 3 runs (68 atoms): 256 to 630 s each on 8 vCPUs (AMD EPYC).", "r²SCAN+rVV10 relaxation, 3 runs (68 atoms): 119 to 172 s each on 8 vCPUs (AMD EPYC).", "r²SCAN+rVV10 forces at displaced structures, for vibrations, in the DFT code (68 atoms): 1,671 s on 8 vCPUs (AMD EPYC).", "r²SCAN+rVV10 single point, 3 runs (68 atoms): 319 to 592 s each on 8 vCPUs (AMD EPYC).", "rev-vdW-DF2 relaxation (68 atoms): 63 s on 8 vCPUs (AMD EPYC).", "rev-vdW-DF2 single point (68 atoms): 70 s on 8 vCPUs (AMD EPYC).", "vdW-DF2 relaxation (68 atoms): 174 s on 8 vCPUs (AMD EPYC).", "vdW-DF2 single point (68 atoms): 96 s on 8 vCPUs (AMD EPYC)."]}